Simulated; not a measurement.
{"defect": "interstitial C", "place": "2.3 Å into the amorphous Al₂O₃ from interface 2, amorphous InGaZnO₄ over amorphous Al₂O₃", "stack": "amorphous Al₂O₃ on amorphous InGaZnO₄", "series": ["interstitial C in a stack of amorphous Al₂O₃ on amorphous InGaZnO₄, by its depth at interface 2, amorphous InGaZnO₄ over amorphous Al₂O₃"], "model": "The clean cell has 270 atoms and is 11.0 × 11.0 Å in the plane. It repeats 14 Å of amorphous InGaZnO₄ and 11 Å of amorphous Al₂O₃, with no vacuum. The periodic stack has 14 Å of amorphous InGaZnO₄ and 11 Å of amorphous Al₂O₃, with two abrupt interfaces and no hydrogen. Both glasses were melted and quenched together, with walls to keep their cations from mixing, on the learned potential NEP89, and then annealed on the learned potential PET-MAD, while a restraint kept the layers from polarising along the normal. This one was chosen from 8 that r²SCAN relaxed, by their energies, gaps, built-in fields and odd coordinations. r²SCAN aged it by keeping whichever of 630 local disturbances lowered it, and relaxed its atoms and its period at a fixed area. The disorder of so small a cell leaves a built-in field of about 0.4 V/nm in the amorphous InGaZnO₄, in r²SCAN. It is one model of many possible local structures.", "method": "Plane-wave PAW DFT in our DFT code, with waves that fade out about a cutoff of 510 eV and end at 561, the one k-point (¼, ¼, ¼) and 0.01 eV of Gaussian smearing. The meta-GGA r²SCAN and the screened hybrid HSE06 each relaxed all the atoms, at a fixed lattice. The learned potential PET-MAD, which knows no charge, relaxed 76 starts near this site and proposed 32 forms. Rough neutral single points, and then the relaxed states' orbitals, suggested which charges could be stable with the Fermi level between about 0.0 and 4.2 eV on HSE06's scale below. No charge past ±4 was tried, nor past ±2 in a cell that differs from the clean one only by an O atom or an added H. r²SCAN relaxed the likeliest forms, and some that were built by rule, with the charge +4, +3 or +2. In each charge that it held, it also relaxed any new form among the lowest two that another learned potential found from those forms and 32 or more distortions. That search had two rounds, whose starts and forms are counted together, repeats included. The second had more and other distortions, and handed up to twice as many forms to r²SCAN. In the end, in the model of the images, one Gaussian and its dipole were replaced, unless that gave a lower energy, by three Gaussian charges of either sign, at the defect's centre and 4 Å above and below it, which add up to its own and are fitted to the far atoms' potential. The forms were then ranked again. HSE06 relaxed the lowest of them and further starts, with the charge +4, +3 or +2. Each charge's lowest state was then solved again, in every functional, with a free spin and a search for lower electronic states. A charge counts only if it stays at the defect. Its periodic images are removed by this study's own solution of Komsa and Pasquarello's model, with a Gaussian charge and a fitted dipole between layers of calculated permittivity, lined up at the far atoms. As a check, HSE06 relaxed each state again in a cell of twice the area, without that search. A layer's band edges are calculated apart, in the same functional on a k-mesh, and lined up by the potential at its inner atoms. They are the bulk material's, and lack a thin layer's confinement, though a monolayer's are those of the lone sheet. A crystal's have r²SCAN's shift from spin–orbit coupling, which nothing else has, and a glass's lie in the tails of its bands. No energy has vibrations or temperature.", "known_errors": "Against 10 measured levels of dangling bonds at Si and SiC under SiO₂, HSE06 was 0.58 eV off on average (28% of the gap). That failed our check, as it did no better between like cases than predicting no change. On Si its +1/0 levels were on average 0.31 eV too low (28%), and its 0/−1 levels 0.13 eV too high (12%). On SiC those of a C adatom over a second-layer C, which may not be the measured centre, were 2.01 eV too high (62%). Against 46 measured levels of main-group defects in bulk crystals, placed in the middle of such stacks' channels, HSE06 gave a value for 43, and was 0.13 eV off on average (7% of the gap). That missed our marks, but beat predicting no change between like cases. Against 24 measured levels of transition metals placed likewise, HSE06 was 0.18 eV off on average (13% of the gap). That passed our check. Against 9 measured levels in insulators, which are less surely assigned, HSE06 gave a value for 7, and was 0.54 eV off on average (8% of the insulator's calculated gap), mostly too low. That missed our marks, but beat predicting no change between like cases. Against 36 measured valence offsets at insulators, HSE06 was 0.73 eV off on average (36% of their size), mostly too low. That missed our marks, but beat predicting no change between like cases. HSE06's isotropic hyperfine couplings were a median of 22% from 9 measured ones. That missed our marks, but beat predicting no change between like cases. This stack's HSE06 barrier for holes from amorphous InGaZnO₄ into amorphous Al₂O₃, as a mean over its interfaces, is 1.21 eV (127%) under one laboratory's measurement, and has the opposite sign, so which side's band edge is the higher is probably wrong here. A 4×4 k-mesh moved r²SCAN's formation energies of seven defects by up to 0.03 eV (about 1%) in a stack on Si that is 12 Å wide, and a Si vacancy's by 0.18 eV (about 5%) in one of 11 Å. The search for forms had one round unless the method says two, and it can miss a lower one, above all in a glass. After one round, a harder search put some charge over 0.1 eV lower in r²SCAN in 18 of 70 random defects, by 0.55 eV on average (19% of those formation energies) and up to 1.3. After two, a third round did so in 8 of 50 others, by 0.47 eV on average (23% of those formation energies) and up to 1.0. A state with fewer than two unpaired electrons had our DFT code's light search for lower electronic states, and its standard one lowered none of 180 such states. In 139 defects, VASP's r²SCAN levels on the same structures differed by 0.02 eV on average (0.8% of the first layer's HSE06 gap).", "notes": ["In HSE06 these atoms have left their sites in the clean stack, by up to 1.8 Å: in charge +4, Zn46 and O222. The energies and levels of such a charge include that rearrangement.", "In charge +2 the atoms ended in different forms in HSE06 and r²SCAN, so part of their difference is one of structure.", "In HSE06's charge +4 the stack has rebonded well beyond the defect, and an atom over 5 Å away has moved by over 1 Å. Its energy and levels include that rearrangement.", "In HSE06's charge +4 the atoms that have moved or rebonded reach nearly or right across the cell, so that form may need its own periodic images. ", "The defect may have further levels in its own layer's wider gap, since a charge whose orbital lies in the bands of amorphous InGaZnO₄ can't be kept on it here.", "In HSE06 the valence band of amorphous Al₂O₃ reaches into the gap of amorphous InGaZnO₄, to 0.21 eV, so a level or a Fermi level under that lies in that band.", "At a level outside the gap of amorphous InGaZnO₄, one of the two charges would in time give its carrier to those bands. It stays at the defect here, since this thin cell's gap is wider or its own atoms hold it."], "conventions": "Edges, levels and orbitals count from each functional's own valence edge of amorphous InGaZnO₄, where that layer comes nearest to the defect. A formation energy has the Fermi level there, and exchanges atoms with graphite. A solid element has its r²SCAN structure, a dense k-mesh, and no spin unless it's Cr, Mn, Fe, Co or Ni. Atoms keep their numbers in the clean stack. The near atoms' places count from the defect's centre, with z across the layers. Each is at its periodic image nearest that, so a bond may cross the cell's edge. An IAO charge is an atom's charge in our DFT code's intrinsic atomic orbitals. A distortion includes any shift of whole layers against each other, which so small a cell can exaggerate.", "band_edges_eV": {"HSE06": {"amorphous InGaZnO₄": {"valence": 0.0, "conduction": 2.62}, "amorphous Al₂O₃": {"valence": 0.21, "conduction": 5.65}}, "HISS": {"amorphous InGaZnO₄": {"valence": 0.0, "conduction": 3.55}, "amorphous Al₂O₃": {"valence": 0.15, "conduction": 6.65}}, "TASK": {"amorphous InGaZnO₄": {"valence": 0.0, "conduction": 2.47}, "amorphous Al₂O₃": {"valence": 0.11, "conduction": 6.23}}, "r²SCAN": {"amorphous InGaZnO₄": {"valence": 0.0, "conduction": 1.51}, "amorphous Al₂O₃": {"valence": 0.18, "conduction": 4.56}}}, "lowest held charges as the Fermi level rises through the gap of amorphous InGaZnO₄": {"HSE06": ["+4"], "HISS": ["+4", "+2"], "TASK": ["+4", "+2"], "r²SCAN": ["+4"]}, "charge_transition_levels": [{"charges": "+4/+3", "eV": {"HSE06": 3.68, "HISS": 4.31, "TASK": 2.75, "r²SCAN": 2.65}, "against amorphous InGaZnO₄": {"over the conduction edge": ["HSE06", "HISS", "TASK", "r²SCAN"]}, "in_HSE06": {"both_charges_can_be_the_lowest": false, "mass_weighted_distortion_angstrom_root_u": 18.3, "note": "The two charges differ in their bonds, so the distortion and any relaxation energy include that rebonding, which may have a barrier.", "note_on_the_distortion": "Its largest move is Zn46's, about 7 Å from the defect, and may be a rearrangement of the stack's own. The atoms within 5 Å of the defect give 9.3 Å√u.", "from the edges of amorphous InGaZnO₄, eV": {"over_valence": 3.68, "under_conduction": -1.05}, "from the edges of amorphous Al₂O₃, eV": {"over_valence": 3.46, "under_conduction": 1.98}, "at the fixed atoms of charge +3": {"vertical_level_eV": -0.13, "relaxation_energy_eV": 3.8}}}, {"charges": "+4/+2", "eV": {"HSE06": 2.77, "HISS": 3.41, "TASK": 1.77, "r²SCAN": 1.76}, "against amorphous InGaZnO₄": {"over the conduction edge": ["HSE06", "r²SCAN"], "in the gap": ["HISS", "TASK"]}, "in_HSE06": {"both_charges_can_be_the_lowest": true, "mass_weighted_distortion_angstrom_root_u": 20.1, "note": "The two charges differ in their bonds, so the distortion and any relaxation energy include that rebonding, which may have a barrier.", "from the edges of amorphous InGaZnO₄, eV": {"over_valence": 2.77, "under_conduction": -0.14}, "from the edges of amorphous Al₂O₃, eV": {"over_valence": 2.55, "under_conduction": 2.88}}}, {"charges": "+3/+2", "eV": {"HSE06": 1.86, "HISS": 2.51, "TASK": 0.78, "r²SCAN": 0.86}, "against amorphous InGaZnO₄": {"in the gap": ["HSE06", "HISS", "TASK", "r²SCAN"]}, "in_HSE06": {"both_charges_can_be_the_lowest": false, "mass_weighted_distortion_angstrom_root_u": 11.2, "note": "The two charges differ in their bonds, so the distortion and any relaxation energy include that rebonding, which may have a barrier.", "from the edges of amorphous InGaZnO₄, eV": {"over_valence": 1.86, "under_conduction": 0.76}, "from the edges of amorphous Al₂O₃, eV": {"over_valence": 1.65, "under_conduction": 3.79}, "eV in a cell of twice the area": 1.87}}], "U = E(q+1) + E(q−1) − 2E(q), in eV, by q": {"+3": {"HSE06": -1.82, "HISS": -1.79, "TASK": -1.97, "r²SCAN": -1.79}}, "charge_states": [{"charge": "+4", "formation_energy_eV": {"HSE06": -7.82, "HISS": -10.13, "r²SCAN": -4.01}, "in_HSE06": {"net_spin_moment_mu_B": 0, "atoms": [{"atom": "C271", "bonds_angstrom": {"O222": 1.253, "O123": 1.263, "O69": 1.308}, "bond_angles_degrees": [115.6, 120.1, 124.1], "iao_charge": 0.75}, {"atom": "Ga9", "bonds_angstrom": {"O93": 1.841, "O97": 1.86, "O128": 1.883, "O89": 1.902}, "bond_angles_degrees": [91.3, 94.8, 105.4, 108.0, 115.9, 138.7], "iao_charge": 1.09, "iao_charge_in_the_clean_stack": 1.07}, {"atom": "O92", "bonds_angstrom": {"Al187": 1.76, "Al143": 1.923, "Zn46": 1.952}, "bond_angles_degrees": [110.6, 118.7, 122.6], "iao_charge": -0.96, "iao_charge_in_the_clean_stack": -0.93}, {"atom": "Ga17", "bonds_angstrom": {"O64": 1.798, "O243": 1.833, "O95": 1.835, "O238": 1.954}, "bond_angles_degrees": [91.1, 92.7, 113.5, 114.4, 117.9, 121.6], "iao_charge": 1.06, "iao_charge_in_the_clean_stack": 1.06}, {"atom": "O131", "bonds_angstrom": {"Zn45": 1.876, "Ga19": 1.908, "Zn46": 2.053, "In22": 2.165}, "bond_angles_degrees": [91.8, 93.2, 99.7, 100.6, 119.7, 138.5], "iao_charge": -1.04, "iao_charge_in_the_clean_stack": -0.95}, {"atom": "In26", "bonds_angstrom": {"O80": 2.055, "O93": 2.07, "O198": 2.141, "O76": 2.29, "O214": 2.313, "O87": 2.439}, "iao_charge": 1.23, "iao_charge_in_the_clean_stack": 1.21}, {"atom": "O69", "bonds_angstrom": {"C271": 1.308, "Al170": 1.866, "In27": 2.382}, "bond_angles_degrees": [105.0, 105.9, 134.2], "iao_charge": -0.55, "iao_charge_in_the_clean_stack": -0.86}, {"atom": "In28", "bonds_angstrom": {"O114": 1.998, "O76": 2.064, "O77": 2.069, "O94": 2.166}, "bond_angles_degrees": [100.6, 104.2, 106.0, 108.9, 116.4, 118.7], "iao_charge": 1.27, "iao_charge_in_the_clean_stack": 1.26}], "new_bonds_angstrom": {"In26–O87": 2.44, "Zn46–O77": 2.0, "Zn46–O128": 1.97, "Zn46–O131": 2.05, "O69–C271": 1.31, "O73–Al181": 2.21, "O82–Al176": 1.86, "O114–Al177": 1.84, "O123–C271": 1.26, "Al162–O223": 1.83, "Al162–O239": 1.91, "Al165–O269": 1.95, "Al187–O249": 1.85, "O222–C271": 1.25}, "broken_bonds_angstrom": {"Ga9–O92": 2.5, "Ga17–O131": 3.06, "In26–O69": 3.12, "In28–O214": 2.62, "Zn46–O65": 3.09, "Zn46–O114": 3.81, "Zn46–O136": 3.46, "O82–Al149": 2.66, "O97–Al187": 3.18, "O123–Al142": 3.38, "O123–Al162": 3.13, "Al159–O249": 2.31, "Al162–O269": 2.94, "Al165–O222": 3.27, "Al176–O223": 2.78, "Al177–O222": 3.47}, "largest_move_of_a_host_atom_angstrom": {"within 5 Å": 1.76, "beyond": 1.67}, "included_correction_for_periodic_images_eV": 1.61, "near_atoms_angstrom": {"C271": [0.07, -0.08, 0.21], "O222": [-0.96, 0.31, -0.39], "O123": [1.23, 0.01, -0.27], "O69": [-0.13, -0.69, 1.35], "Al162": [-1.2, 0.12, -2.24], "Al170": [-1.51, -1.9, 1.01], "O223": [0.21, -1.04, -2.4], "Al175": [1.69, -0.13, -2.11], "O269": [-1.6, -2.32, -0.64], "O209": [1.34, 2.4, 1.45], "O207": [-0.91, 1.9, -2.36], "Al144": [-0.27, -2.69, -1.68], "O214": [-2.0, 1.95, 1.78], "O235": [1.21, -3.04, -0.7], "Al148": [-0.41, 2.87, 1.7], "Al142": [0.27, 2.99, -1.55], "O139": [2.04, 2.5, -1.26], "Al191": [2.72, -2.19, -0.34], "O97": [-3.19, -1.42, 0.95], "In27": [1.3, -1.75, 2.93], "O80": [-0.06, 2.16, 3.45], "In26": [-1.54, 0.77, 3.71], "O198": [-0.43, -0.99, 4.23], "O93": [-3.46, 0.02, 3.56], "Ga9": [-4.06, -1.43, 2.59], "O94": [-1.28, 4.31, 2.6], "Al143": [4.24, -3.05, 1.78], "O89": [5.26, -0.91, 1.88], "O128": [-3.37, -2.62, 3.88], "In28": [-3.11, 3.58, 3.5], "O114": [-4.47, 3.33, 2.06], "O87": [-0.57, 1.13, 5.92], "Al187": [-4.12, -4.43, 0.51], "O76": [-2.91, 2.13, 4.95], "O92": [-4.94, -3.65, 1.87], "Zn46": [-4.5, -4.23, 3.68], "Ga19": [3.98, -3.6, 4.84], "Zn45": [-3.8, -2.61, 5.92], "O238": [3.02, -2.9, 6.28], "O77": [-3.78, 5.17, 4.65], "O131": [-5.24, -3.74, 5.53], "O243": [4.74, -1.42, 7.75], "Ga17": [4.01, -3.09, 7.95], "O95": [2.47, -3.13, 8.96], "In22": [-5.35, 5.31, 6.45], "O64": [5.04, -4.55, 8.16]}}, "higher_forms_without_the_electronic_search": {"r²SCAN": [{"eV_higher": 1.11, "net_spin_moment_mu_B": 0, "new_bonds_angstrom": {"In26–O87": 2.42, "Zn46–O77": 2.29, "O69–C271": 1.29, "O82–Al176": 1.85, "O123–C271": 1.26, "Al162–O223": 1.82, "Al162–O239": 1.88, "Al165–O269": 1.97, "Al187–O249": 1.86, "O222–C271": 1.32}, "broken_bonds_angstrom": {"In26–O69": 2.88, "In27–O69": 2.79, "O82–Al149": 2.63, "O97–Al187": 3.01, "O123–Al142": 2.71, "O123–Al162": 2.73, "Al159–O249": 2.33, "Al162–O269": 2.92, "Al165–O222": 3.06, "Al176–O223": 2.89}}, {"eV_higher": 1.15, "net_spin_moment_mu_B": 0, "new_bonds_angstrom": {"In26–O87": 2.49, "Zn46–O77": 2.0, "Zn46–O128": 1.97, "Zn46–O131": 2.04, "O69–C271": 1.3, "O73–Al181": 2.01, "O82–Al176": 1.92, "O114–Al177": 1.83, "O123–Al166": 2.06, "O123–C271": 1.22, "Al162–O223": 1.88, "Al162–O239": 1.89, "Al165–O269": 1.97, "Al175–O222": 1.98, "Al187–O249": 1.85, "O222–C271": 1.31}, "broken_bonds_angstrom": {"Ga9–O92": 2.52, "Ga17–O131": 3.04, "In26–O69": 3.03, "In27–O69": 2.62, "In28–O214": 2.87, "Zn46–O65": 3.11, "Zn46–O114": 3.91, "Zn46–O136": 3.47, "Zn50–O243": 2.54, "O82–Al149": 2.7, "O97–Al187": 3.16, "O123–Al142": 3.65, "O123–Al162": 4.26, "O123–Al175": 3.28, "Al162–O269": 2.75, "Al165–O222": 4.18, "Al176–O223": 2.34, "Al177–O222": 4.57}}]}}, {"charge": "+3", "formation_energy_eV": {"HSE06": -4.15, "HISS": -5.82, "r²SCAN": -1.35}, "in_HSE06": {"net_spin_moment_mu_B": 1, "atoms": [{"atom": "C271", "bonds_angstrom": {"O69": 1.342, "O123": 1.359, "O222": 1.405}, "bond_angles_degrees": [111.8, 113.1, 118.1], "iao_charge": 0.5}, {"atom": "In26", "bonds_angstrom": {"O80": 2.085, "O93": 2.092, "O198": 2.138, "O76": 2.217, "O214": 2.313, "O87": 2.439}, "iao_charge": 1.22, "iao_charge_in_the_clean_stack": 1.21}, {"atom": "O69", "bonds_angstrom": {"C271": 1.342, "Al170": 1.811}, "bond_angles_degrees": [118.3], "iao_charge": -0.58, "iao_charge_in_the_clean_stack": -0.86}, {"atom": "In27", "bonds_angstrom": {"O257": 2.058, "O116": 2.083, "O118": 2.09, "O198": 2.255}, "bond_angles_degrees": [88.1, 89.7, 95.3, 95.6, 112.2, 168.9], "iao_charge": 1.28, "iao_charge_in_the_clean_stack": 1.25}, {"atom": "O82", "bonds_angstrom": {"Al176": 1.847, "Al172": 1.932, "Al153": 2.053, "Al171": 2.062}, "bond_angles_degrees": [88.6, 88.9, 92.0, 92.4, 96.4, 178.6], "iao_charge": -0.87, "iao_charge_in_the_clean_stack": -0.87}, {"atom": "Al149", "bonds_angstrom": {"O105": 1.728, "O130": 1.758, "O204": 1.758, "O134": 1.795}, "bond_angles_degrees": [91.5, 99.4, 106.3, 116.2, 120.2, 122.3], "iao_charge": 1.32, "iao_charge_in_the_clean_stack": 1.29}, {"atom": "O97", "bonds_angstrom": {"Al170": 1.761, "Ga9": 1.882, "Al165": 1.917}, "bond_angles_degrees": [96.1, 115.6, 142.8], "iao_charge": -0.86, "iao_charge_in_the_clean_stack": -0.84}, {"atom": "Al187", "bonds_angstrom": {"O92": 1.753, "O99": 1.787, "O251": 1.811, "O249": 1.866}, "bond_angles_degrees": [87.9, 102.3, 112.7, 116.4, 116.5, 116.9], "iao_charge": 1.32, "iao_charge_in_the_clean_stack": 1.32}], "new_bonds_angstrom": {"In26–O87": 2.44, "O69–C271": 1.34, "O82–Al176": 1.85, "O123–C271": 1.36, "Al162–O223": 1.83, "Al162–O239": 1.95, "Al165–O269": 1.93, "Al187–O249": 1.87, "O222–C271": 1.41}, "broken_bonds_angstrom": {"In26–O69": 3.12, "In27–O69": 2.69, "O82–Al149": 2.65, "O97–Al187": 3.09, "O123–Al162": 2.63, "Al162–O269": 2.93, "Al165–O222": 3.08, "Al176–O223": 2.94}, "largest_move_of_a_host_atom_angstrom": {"within 5 Å": 1.03, "beyond": 0.66}, "hirshfeld_spins": {"C271": 0.48, "O69": 0.12, "O123": 0.1, "O222": 0.08}, "hyperfine_couplings_MHz": [{"atom": "C271", "isotope": "C-13", "isotropic": 410.1, "principal_values": [347.6, 347.8, 534.9]}, {"atom": "O123", "isotope": "O-17", "isotropic": -63.9, "principal_values": [-93.9, -49.3, -48.3]}, {"atom": "O69", "isotope": "O-17", "isotropic": -54.2, "principal_values": [-92.1, -35.7, -34.9]}, {"atom": "O222", "isotope": "O-17", "isotropic": -24.6, "principal_values": [-51.6, -11.4, -10.8]}], "localised_orbitals": [{"eV": 0.67, "spin": "up", "filling": 1.0, "share_on_the_near_atoms": 0.95, "largest_shares": {"C271": 0.42, "O69": 0.14, "O123": 0.12, "O222": 0.09}}, {"eV": 4.16, "spin": "down", "filling": 0.0, "share_on_the_near_atoms": 0.51, "largest_shares": {"C271": 0.25, "O69": 0.06, "O123": 0.04, "Al148": 0.04}}], "included_correction_for_periodic_images_eV": 1.04, "near_atoms_angstrom": {"C271": [-0.46, 0.65, 0.31], "O123": [0.55, 0.92, -0.56], "O69": [-0.33, -0.41, 1.12], "O222": [-1.73, 0.7, -0.29], "O223": [0.05, -0.95, -2.22], "Al175": [1.5, 0.01, -1.94], "Al170": [-1.54, -1.75, 0.97], "Al162": [-1.38, 0.19, -2.18], "O269": [-1.71, -2.29, -0.64], "Al144": [-0.35, -2.63, -1.65], "Al142": [0.29, 2.85, -1.51], "O207": [-1.03, 1.95, -2.4], "O235": [1.14, -3.01, -0.71], "O209": [1.46, 2.63, 1.48], "Al148": [-0.36, 2.9, 1.7], "Al191": [2.68, -2.22, -0.35], "In27": [1.22, -1.7, 2.89], "O214": [-2.14, 2.14, 1.94], "O118": [2.63, -2.11, 1.4], "O97": [-3.27, -1.44, 0.97], "O139": [2.17, 2.76, -1.27], "O80": [-0.03, 2.16, 3.4], "Al165": [-3.54, -1.72, -0.91], "In26": [-1.56, 0.79, 3.73], "O257": [2.36, -0.1, 3.51], "O198": [-0.43, -0.95, 4.23], "O93": [-3.47, -0.05, 3.54], "Ga9": [-4.12, -1.59, 2.64], "Al176": [-0.54, -1.17, -5.09], "O116": [1.61, -3.42, 4.0], "O251": [-4.26, -3.38, -1.0], "O99": [-2.5, -5.07, 0.87], "Al187": [-4.11, -4.37, 0.51], "O87": [-0.55, 1.17, 5.91], "O76": [-2.87, 2.16, 4.88], "O92": [-4.98, -3.67, 1.87], "O82": [-0.84, -1.19, -6.92], "Al153": [1.04, -0.41, -7.19], "Al171": [-2.74, -1.94, -6.68], "O249": [-5.38, 5.46, -0.21], "Al172": [-0.11, -2.95, -7.23], "O134": [-3.04, -1.64, -8.48], "O204": [-0.52, -2.86, -8.97], "Al149": [-1.53, -1.51, -9.46], "O105": [-0.91, 0.08, -9.69], "O130": [-1.58, -1.8, -11.19]}}, "change of HSE06's formation energy in a cell of twice the area, eV": -0.06, "higher_forms_without_the_electronic_search": {"r²SCAN": [{"eV_higher": 0.49, "net_spin_moment_mu_B": 1, "new_bonds_angstrom": {"In26–O87": 2.47, "O69–C271": 1.29, "O82–Al176": 1.85, "O123–C271": 1.22, "O139–Al175": 2.12, "Al162–O223": 1.86, "Al162–O239": 2.26, "Al165–O269": 1.99, "Al187–O249": 1.89}, "broken_bonds_angstrom": {"In26–O69": 2.62, "In27–O69": 2.59, "O82–Al149": 2.6, "O97–Al187": 2.85, "O123–Al142": 3.43, "O123–Al162": 3.19, "Al159–O249": 2.32, "Al162–O269": 2.73, "Al165–O222": 2.64, "Al176–O223": 3.08}}, {"eV_higher": 0.56, "net_spin_moment_mu_B": 1, "new_bonds_angstrom": {"O69–C271": 1.36, "O82–Al176": 1.86, "O123–C271": 1.36, "Al162–O223": 1.84, "Al162–O239": 1.94, "Al165–O269": 1.94, "Al187–O249": 1.87, "O222–C271": 1.4}, "broken_bonds_angstrom": {"In26–O69": 2.82, "In27–O69": 2.75, "O82–Al149": 2.65, "O97–Al187": 3.04, "O123–Al162": 2.67, "Al162–O269": 2.96, "Al165–O222": 3.04, "Al176–O223": 2.84}}]}}, {"charge": "+2", "formation_energy_eV": {"HSE06": -2.29, "HISS": -3.31, "r²SCAN": -0.49}, "in_HSE06": {"net_spin_moment_mu_B": 0, "atoms": [{"atom": "C271", "bonds_angstrom": {"O123": 1.258, "O69": 1.33, "Al162": 2.113}, "bond_angles_degrees": [115.4, 118.2, 124.0], "iao_charge": 0.29}, {"atom": "In26", "bonds_angstrom": {"O80": 2.087, "O93": 2.097, "O198": 2.129, "O76": 2.202, "O214": 2.294}, "iao_charge": 1.21, "iao_charge_in_the_clean_stack": 1.21}, {"atom": "O69", "bonds_angstrom": {"C271": 1.33, "Al170": 1.841}, "bond_angles_degrees": [106.3], "iao_charge": -0.53, "iao_charge_in_the_clean_stack": -0.86}, {"atom": "In27", "bonds_angstrom": {"O257": 2.063, "O118": 2.086, "O116": 2.103, "O198": 2.308, "O252": 2.357}, "iao_charge": 1.25, "iao_charge_in_the_clean_stack": 1.25}, {"atom": "O82", "bonds_angstrom": {"Al176": 1.88, "Al172": 1.895, "Al153": 2.018, "Al171": 2.111}, "bond_angles_degrees": [88.0, 90.3, 90.7, 92.1, 97.1, 177.4], "iao_charge": -0.87, "iao_charge_in_the_clean_stack": -0.87}, {"atom": "Al149", "bonds_angstrom": {"O105": 1.73, "O204": 1.756, "O130": 1.764, "O134": 1.794}, "bond_angles_degrees": [91.0, 99.0, 107.7, 117.0, 118.1, 122.0], "iao_charge": 1.32, "iao_charge_in_the_clean_stack": 1.29}, {"atom": "O123", "bonds_angstrom": {"C271": 1.258, "Al175": 1.908}, "bond_angles_degrees": [115.6], "iao_charge": -0.44, "iao_charge_in_the_clean_stack": -0.89}, {"atom": "Al142", "bonds_angstrom": {"O111": 1.764, "O207": 1.817, "O197": 1.825, "O139": 1.836}, "bond_angles_degrees": [90.7, 99.5, 110.3, 113.9, 120.2, 122.8], "iao_charge": 1.37, "iao_charge_in_the_clean_stack": 1.33}], "new_bonds_angstrom": {"O69–C271": 1.33, "O82–Al176": 1.88, "O123–C271": 1.26, "Al162–O223": 2.05, "Al162–C271": 2.11, "Al165–O269": 2.06}, "broken_bonds_angstrom": {"In26–O69": 3.03, "In27–O69": 2.53, "O82–Al149": 2.59, "O123–Al142": 3.37, "O123–Al162": 2.93, "Al162–O269": 2.33, "Al176–O223": 2.71}, "largest_move_of_a_host_atom_angstrom": {"within 5 Å": 1.46, "beyond": 0.47}, "localised_orbitals": [{"eV": -0.34, "spin": "both", "filling": 1.0, "share_on_the_near_atoms": 0.61, "largest_shares": {"C271": 0.21, "O212": 0.12, "O222": 0.12, "O123": 0.11}}, {"eV": 4.72, "spin": "both", "filling": 0.0, "share_on_the_near_atoms": 0.47, "largest_shares": {"C271": 0.25, "O123": 0.08, "O69": 0.06, "In28": 0.04}}], "included_correction_for_periodic_images_eV": 0.51, "near_atoms_angstrom": {"C271": [0.0, 0.0, 0.0], "O123": [1.22, 0.01, -0.3], "O69": [-0.28, -0.42, 1.23], "Al162": [-1.42, 0.11, -1.56], "Al170": [-1.53, -1.76, 1.04], "O269": [-1.56, -2.02, -0.64], "O223": [0.09, -0.94, -2.48], "Al175": [1.61, -0.13, -2.16], "O222": [-2.74, 0.36, -0.3], "O207": [-0.96, 1.77, -2.23], "Al144": [-0.32, -2.52, -1.76], "O209": [1.31, 2.45, 1.44], "O235": [1.14, -2.99, -0.77], "Al142": [0.22, 2.97, -1.54], "Al148": [-0.45, 2.91, 1.71], "Al191": [2.67, -2.16, -0.4], "O139": [1.99, 2.58, -1.26], "O197": [-0.68, 3.45, -0.03], "In27": [1.17, -1.73, 2.84], "O214": [-2.17, 2.1, 1.88], "O118": [2.6, -2.11, 1.37], "O252": [-0.79, -2.84, 2.16], "O80": [-0.12, 2.19, 3.43], "In26": [-1.63, 0.77, 3.67], "O257": [2.31, -0.16, 3.55], "O198": [-0.49, -0.93, 4.24], "O93": [-3.51, -0.16, 3.51], "O111": [0.66, 4.41, -2.47], "Al176": [-0.49, -1.14, -5.12], "O116": [1.64, -3.42, 3.99], "O76": [-2.91, 2.12, 4.84], "O82": [-0.77, -1.22, -6.98], "Al153": [1.08, -0.43, -7.21], "Al171": [-2.72, -1.97, -6.69], "Al172": [-0.06, -2.96, -7.25], "O134": [-3.02, -1.65, -8.5], "O204": [-0.48, -2.88, -8.99], "Al149": [-1.5, -1.52, -9.44], "O105": [-0.86, 0.07, -9.69], "O130": [-1.57, -1.8, -11.18]}}, "change of HSE06's formation energy in a cell of twice the area, eV": -0.05, "higher_forms_without_the_electronic_search": {"r²SCAN": [{"eV_higher": 0.06, "net_spin_moment_mu_B": 0, "new_bonds_angstrom": {"O69–C271": 1.34, "O82–Al176": 1.89, "O123–C271": 1.26, "Al162–O223": 2.05, "Al162–C271": 2.12, "Al165–O269": 2.06}, "broken_bonds_angstrom": {"In26–O69": 3.03, "In27–O69": 2.52, "O82–Al149": 2.59, "O123–Al142": 3.39, "O123–Al162": 2.94, "Al162–O269": 2.33, "Al176–O223": 2.72}}, {"eV_higher": 0.37, "net_spin_moment_mu_B": 0, "new_bonds_angstrom": {"O69–C271": 1.41, "O82–Al176": 1.86, "O123–C271": 1.47, "Al148–C271": 2.09, "Al162–O223": 1.83, "Al162–O239": 2.09, "Al165–O269": 1.93, "Al187–O249": 1.87, "O222–C271": 1.56}, "broken_bonds_angstrom": {"In26–O69": 3.2, "In27–O69": 2.51, "O82–Al149": 2.67, "O97–Al187": 3.1, "O123–Al162": 2.58, "Al162–O269": 2.9, "Al165–O222": 3.08, "Al176–O223": 2.95}}, {"eV_higher": 0.46, "net_spin_moment_mu_B": 0, "new_bonds_angstrom": {"Ga9–O96": 2.06, "In26–O252": 2.3, "O69–C271": 1.25, "O71–Al191": 2.18, "O82–Al176": 2.04, "O118–C271": 1.34, "O139–Al141": 2.16, "Al170–O222": 1.8, "Al191–C271": 2.04}, "broken_bonds_angstrom": {"Ga9–O97": 2.8, "In26–O69": 4.13, "In30–O242": 3.09, "O69–Al170": 3.06, "O79–Al174": 2.53, "O82–Al149": 2.69, "O118–Al191": 2.8, "Al155–O252": 3.81, "Al165–O222": 2.99}}, {"eV_higher": 0.92, "net_spin_moment_mu_B": 0, "new_bonds_angstrom": {"O73–C271": 1.12, "O82–Al176": 2.1, "O86–Al185": 1.98, "O108–Al166": 1.87, "Al160–C271": 2.09, "Al187–O249": 2.15}, "broken_bonds_angstrom": {"O73–Al160": 3.2, "O73–Al166": 2.99, "O82–Al149": 2.63}}]}}], "agreement_of_the_functionals": {"formation_energies_of_one_sign": "3 of 3"}, "run_times": ["r²SCAN relaxation in our DFT code (270 atoms): 71 s on 16 vCPUs (AMD EPYC).", "search of the defect's forms with the learned potential PET-MAD, 2 runs (271 atoms): 456 to 504 s each on 16 vCPUs (AMD EPYC).", "r²SCAN single point with a search for lower states in our DFT code (270 atoms): 135 s on 16 vCPUs (AMD EPYC).", "r²SCAN rough single points on the proposed forms in our DFT code, 6 runs (271 atoms): 146 to 206 s each on 16 vCPUs (AMD EPYC 9755, Intel Xeon 6975P-C).", "r²SCAN relaxation in our DFT code, 21 runs (270 to 271 atoms): 13 to 34 s each on one H100.", "relaxations with a learned potential, and not DFT, 6 runs (271 atoms): 11 to 27 s each on one shared H100.", "r²SCAN single point with a search for lower states in our DFT code, 3 runs (271 atoms): 14 to 21 s each on one H100.", "HSE06 relaxation in our DFT code (270 atoms): 19 s on one H200.", "HSE06 single point with a search for lower states in our DFT code (270 atoms): 35 s on one H200.", "HSE06 relaxation in our DFT code, 7 runs (271 to 541 atoms): 20 to 93 s each on one H100.", "HSE06 single point with a search for lower states in our DFT code, 4 runs (271 atoms): 39 to 255 s each on one H100.", "HISS single point with a search for lower states in our DFT code, 4 runs (270 to 271 atoms): 54 to 76 s each on one H100.", "TASK single point with a search for lower states in our DFT code, 3 runs (271 atoms): 12 to 14 s each on one H100.", "TASK single point with a search for lower states in our DFT code (270 atoms): 129 s on 16 vCPUs (AMD EPYC).", "HSE06 relaxation in our DFT code (540 atoms): 555 s on 60 vCPUs (Intel Xeon)."]}